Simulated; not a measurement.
{"formula": "RhCuGa4", "space_group": "I4_1/amd", "property": "relaxed structure and formation energy", "method": {"name": "r²SCAN", "program": "dft", "known_error": "On alloys and other crystals with few anions or none in our tests, it missed measured formation enthalpies by 0.05 eV per atom and volumes by 1.5% on average. Its competing phases and elements may have used any of our builds. Put on one zero, their energies agreed within 0.13 meV per atom in nine of ten, but about one magnetic run in fifty ended in another state."}, "notes": ["A learned potential took the relaxation's first steps, and DFT finished it. No distortion of lower symmetry was looked for, except any that an order of spins or orbitals brings, so the crystal may be unstable against one.", "The hull is built from a list of measured and predicted phases of these elements, in the same method. Most of those were relaxed by a learned potential and then loosely by DFT, which in a few left the potential's cell as it was.", "In our tests the cohesive energies of 22 transition metals missed by 0.4 eV per atom on average, and a compound carries its elements' errors in proportion.", "The states at the Fermi level are averaged over about 0.1 eV.", "The formation energy is relative to fcc Rh, fcc Cu and α-Ga.", "Our list of phases has no other structure of this formula, so none was compared."], "values": {"formation_energy_eV_per_atom": -0.298, "energy_above_hull_meV_per_atom": 40, "cohesive_energy_eV_per_atom": 3.75, "band_gap_eV": 0.0, "states_at_fermi_level_per_eV_per_atom": 0.39, "unenhanced_sommerfeld_coefficient_mJ_per_K2_per_mol_of_atoms": 0.92, "density_g_per_cm3": 7.58, "volume_Å3_per_atom": 16.27, "magnetic_order": "none", "dimensions_of_bonding": 3, "is_polar": false, "nearest_neighbours_Å": {"Cu–Ga": 2.5, "Rh–Ga": 2.52}, "neighbours": {"Rh": "8 Ga at 2.52 Å [cube]", "Cu": "8 Ga at 2.50 Å [cube]", "Ga": "2 Cu at 2.50 Å, 2 Rh at 2.52 Å and 6 Ga (1 at 2.86, 2 at 2.89 and 3 at 2.92 Å)"}, "lowest_mixture_of_other_formulas": [{"formula": "CuGa2", "space_group": "Fm-3m", "share_of_atoms": 0.5, "formation_energy_eV_per_atom": -0.099, "structure_is_by_analogy": true}, {"formula": "RhGa2", "space_group": "Pnma", "share_of_atoms": 0.5, "formation_energy_eV_per_atom": -0.578, "structure_is_from": "OQMD"}], "energy_above_that_mixture_meV_per_atom": 40}, "structure": {"origin_choice": 2, "cell": {"a": 5.779, "c": 11.691}, "sites": [["Rh", "4a", 0, 0.75, 0.125], ["Cu", "4b", 0, 0.25, 0.375], ["Ga", "16f", 0.2526, 0, 0]], "relaxed_in": "r²SCAN", "before_relaxation": {"source": "a calculated one from the Alexandria database", "space_group": "C2/c", "cell": {"a": 8.322, "b": 8.349, "c": 7.124, "beta": 124.46}, "sites": [["Rh", "4e", 0, 0.124, 0.25], ["Cu", "4e", 0, 0.6243, 0.25], ["Ga", "8f", 0.1273, 0.3751, 0.499], ["Ga", "8f", 0.1289, 0.1264, 0.999]]}}, "notes_on_the_results": {"notes": ["The crystal's relaxation began in space group C2/c with 12 atoms in the primitive cell, and ended within 0.03 Å of the higher symmetry of space group I4_1/amd.", "The CuGa₂ in the mixture lies 21 meV per atom below a measured form, which is in space group P4/mmm (COD 1524302).", "No lower state came from starting with parallel or opposed spins."]}, "run_times": {"relaxation_and_ground_state": ["The learned potential PET-MAD, first guess at the structure, which DFT may not use (12 atoms): 18 s on 4 vCPUs (Intel Xeon).", "r²SCAN single point, 4 runs (12 atoms): from 16 s (180 k-points, light settings) to 22 s (60 k-points, spin-polarised) on 4 vCPUs (Intel Xeon), summing to 74 s.", "r²SCAN single point, 7 runs (spin-polarised, light settings): from 11 s (12 atoms, 180 k-points) to 42 s (24 atoms, 90 k-points) on 16 vCPUs (Intel Xeon), summing to 2.8 min.", "r²SCAN relaxation, 2 runs (12 atoms): 25 s (200 k-points, 6 steps) and 27 s (432 k-points, 4 steps) on 16 vCPUs (Intel Xeon).", "r²SCAN single point with band energies (12 atoms, 245 k-points, bands at 294 k-points): 25 s on 16 vCPUs (Intel Xeon).", "Together these used 72 vCPU-minutes."]}}